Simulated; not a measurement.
{"formula": "Ag12Ga6Sn", "space_group": "R-3", "property": "relaxed structure and formation energy", "method": {"name": "r²SCAN", "program": "dft", "known_error": "On alloys and other crystals with few anions or none in our tests, it missed measured formation enthalpies by 0.05 eV per atom and volumes by 1.5% on average. Its competing phases and elements may have used any of our builds. Put on one zero, their energies agreed within 0.13 meV per atom in nine of ten, but about one magnetic run in fifty ended in another state."}, "notes": ["A learned potential took the relaxation's first steps, and DFT finished it. No distortion of lower symmetry was looked for, except any that an order of spins or orbitals brings, so the crystal may be unstable against one.", "The values with spin–orbit coupling rest on a further run, with no atom moved. All the others leave it out.", "The hull is built from a list of measured and predicted phases of these elements, in the same method. Most of those were relaxed by a learned potential and then loosely by DFT, which in a few left the potential's cell as it was.", "In our tests the cohesive energies of 22 transition metals missed by 0.4 eV per atom on average, and a compound carries its elements' errors in proportion.", "The states at the Fermi level are averaged over about 0.1 eV.", "A label such as Ag1 counts that element's sites, in the structure's order.", "The formation energy is relative to fcc Ag, α-Ga and grey Sn.", "Our list of phases has no other structure of this formula, so none was compared.", "r²SCAN puts grey tin, the reference for Sn, about 0.1 eV per atom too far below white tin, the metal (against the real difference in Mehl et al., arXiv:2010.07168). So a metal's formation energy can be about 0.1 eV too high for each Sn atom, as our fit to measured intermetallics also finds, with a wide scatter. That changes its energy above the hull only where elemental Sn is a competing phase."], "values": {"formation_energy_eV_per_atom": 0.047, "energy_above_hull_meV_per_atom": 59, "cohesive_energy_eV_per_atom": 2.83, "band_gap_eV": 0.0, "states_at_fermi_level_per_eV_per_atom": 0.28, "unenhanced_sommerfeld_coefficient_mJ_per_K2_per_mol_of_atoms": 0.65, "density_g_per_cm3": 9.19, "volume_Å3_per_atom": 17.41, "magnetic_order": "none", "formation_energy_with_spin_orbit_eV_per_atom": 0.047, "band_gap_with_spin_orbit_eV": 0.0, "states_at_fermi_level_with_spin_orbit_per_eV_per_atom": 0.28, "dimensions_of_bonding": 3, "is_polar": false, "nearest_neighbours_Å": {"Ag–Ga": 2.8, "Ag–Sn": 2.93}, "neighbours": {"Ag1": "4 Ga at 2.81 to 2.91 Å, 7 Ag at 2.83 to 3.04 Å and 1 Sn at 2.99 Å [cuboctahedron]", "Ag2": "5 Ga at 2.80 to 3.01 Å, 6 Ag at 2.83 to 3.04 Å and 1 Sn at 2.93 Å [cuboctahedron]", "Ga": "9 Ag at 2.80 to 3.01 Å and 3 Ga (2 at 2.94 and 1 at 2.95 Å) [cuboctahedron]", "Sn": "12 Ag (6 at 2.93 and 6 at 2.99 Å) [cuboctahedron]"}, "lowest_mixture_of_other_formulas": [{"formula": "Ag3Ga", "space_group": "R3", "share_of_atoms": 0.842, "formation_energy_eV_per_atom": -0.014, "structure_is_by_analogy": true}, {"formula": "Ga", "share_of_atoms": 0.105}, {"formula": "Sn", "share_of_atoms": 0.053}], "energy_above_that_mixture_meV_per_atom": 59}, "structure": {"cell": {"a": 12.532, "c": 7.298}, "sites": [["Ag", "18f", 0.0116, 0.1398, 0.662], ["Ag", "18f", 0.0657, 0.5642, 0.6665], ["Ga", "18f", 0.0314, 0.2779, 0.3369], ["Sn", "3a", 0, 0, 0]], "relaxed_in": "r²SCAN", "before_relaxation": {"source": "a calculated one from the Alexandria database", "space_group": "R-3", "cell": {"a": 12.713, "c": 7.354}, "sites": [["Ag", "18f", 0.011, 0.1399, 0.662], ["Ag", "18f", 0.0657, 0.5613, 0.6688], ["Ga", "18f", 0.0305, 0.2786, 0.3355], ["Sn", "3a", 0, 0, 0]]}}, "notes_on_the_results": {"notes": ["No lower state came from starting with parallel spins."]}, "run_times": {"relaxation_and_ground_state": ["The learned potential PET-MAD, first guess at the structure, which DFT may not use (19 atoms): 10 s on 4 vCPUs (AMD EPYC).", "r²SCAN single point (19 atoms, 28 k-points, spin-polarised): 29 s on 4 vCPUs (Intel Xeon).", "r²SCAN single point, 4 runs (19 atoms): from 13 s (5×5×5 k-mesh, light settings) to 28 s (5×5×5 k-mesh, spin-polarised, light settings) on 16 vCPUs (Intel Xeon), summing to 85 s.", "r²SCAN relaxation (19 atoms, 5×5×5 k-mesh, 5 steps): 21 s on 16 vCPUs (Intel Xeon).", "r²SCAN single point with band energies (19 atoms, 175 k-points, bands at 149 k-points): 40 s on 16 vCPUs (Intel Xeon).", "r²SCAN single point with density of states (19 atoms, 4×4×4 k-mesh, 8×8×8 k-mesh for the density of states): 23 s on 16 vCPUs (Intel Xeon).", "r²SCAN+SOC single point with density of states (19 atoms, 4×4×4 k-mesh, 8×8×8 k-mesh for the density of states): 94 s on 16 vCPUs (Intel Xeon).", "Together these used 73 vCPU-minutes."]}}